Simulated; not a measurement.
{"formula": "La2GaN3", "space_group": "C2/c", "property": "band gap under pressure", "method": {"name": "r²SCAN, from cells of slightly less and more volume with the shape and atoms relaxed, at 0 K", "program": "dft", "known_error": "In our tests of r²SCAN on nine mostly stiff crystals without moments, the gap's dE/d ln V was on average 1.0 eV from the measured one and its dE/dP 7 meV per GPa, though a soft crystal's error per GPa can be many times that."}, "notes": ["The remaining notes are on the crystal's structure and ground state.", "The gap in r²SCAN is typically 20 to 30% too narrow, by our tests."], "structure": {"cell": {"a": 5.714, "b": 10.932, "c": 11.993, "beta": 93.48}, "sites": [["La", "8f", 0.2391, 0.1053, 0.4252], ["La", "8f", 0.2395, 0.2068, 0.8491], ["Ga", "8f", 0.2308, 0.4985, 0.3372], ["N", "4e", 0, 0.5982, 0.25], ["N", "4e", 0, 0.9926, 0.25], ["N", "8f", 0.1741, 0.3229, 0.3703], ["N", "8f", 0.2176, 0.1005, 0.0286]], "relaxed_in": "r²SCAN", "starting_structure": "a calculated one from the Materials Project"}, "values": {"gap_slope_with_pressure_meV_per_GPa": 9.0, "gap_slope_with_log_volume_eV": -1.16, "least_direct_gap_slope_with_log_volume_eV": -1.19, "hydrostatic_bulk_modulus_GPa": 129}, "ground_state": {"method": "r²SCAN", "program": "dft", "energy_above_hull_meV_per_atom": 0, "band_gap_eV": 2.08, "magnetic_order": "none"}, "notes_on_the_results": {"notes": ["With 2% less and more volume (steps of 0.02 in ln V), and the shape and atoms relaxed, the pressure changes by +2.70 and −2.45 GPa, which is a bulk modulus of 129 GPa. Each 1% of volume changes a by 0.51%, b by 0.27% and c by 0.21%, and the angles too.", "The r²SCAN gap changes by +19 meV when squeezed and by −27 meV when stretched, so dE/d ln V is −1.16 eV and dE/dP is 9.0 meV per GPa.", "The least direct gap changes by +21 meV when squeezed and by −27 meV when stretched, so its dE/d ln V is −1.19 eV and its dE/dP is 9.2 meV per GPa."]}, "run_times": {"this_property": ["r²SCAN relaxation in a fixed cell, 7 runs (24 atoms, 120 k-points): from 30 s (3 steps) to 46 s (5 steps) on 16 vCPUs (AMD EPYC), summing to 4.4 min.", "r²SCAN single point with band energies, 3 runs (24 atoms, 30 k-points, bands at 40 k-points): 13 to 15 s each on 16 vCPUs (AMD EPYC), summing to 43 s.", "Together these used 81 vCPU-minutes."]}}